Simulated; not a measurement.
{"formula": "Ca4YO(BO3)3", "space_group": "Cm", "property": "relaxed structure and formation energy", "method": {"name": "r²SCAN", "program": "dft", "known_error": "On oxides and halides in our tests, it missed measured formation enthalpies by 0.07 eV per atom and volumes by 1% on average. Its competing phases and elements may have used any of our builds. Put on one zero, their energies agreed within 0.13 meV per atom in nine of ten, but about one magnetic run in fifty ended in another state."}, "notes": ["A learned potential took the relaxation's first steps, and DFT finished it. No distortion of lower symmetry was looked for, except any that an order of spins or orbitals brings, so the crystal may be unstable against one.", "The hull is built from a list of measured and predicted phases of these elements, in the same method. Most of those were relaxed by a learned potential and then loosely by DFT, which in a few left the potential's cell as it was.", "In our tests the cohesive energies of 22 transition metals missed by 0.4 eV per atom on average, and a compound carries its elements' errors in proportion.", "A label such as Ca1 counts that element's sites, in the structure's order.", "Our list of phases has no other structure of this formula, so none was compared.", "The relaxed crystal is itself among the listed phases, one from the Materials Project.", "The gap in r²SCAN is typically 20 to 30% too narrow, by our tests."], "values": {"formation_energy_eV_per_atom": -3.236, "energy_above_hull_meV_per_atom": 2, "cohesive_energy_eV_per_atom": 6.54, "band_gap_eV": 5.14, "gap_is_direct": true, "least_direct_gap_eV": 5.14, "density_g_per_cm3": 3.29, "volume_Å3_per_atom": 12.37, "magnetic_order": "none", "dimensions_of_bonding": 3, "is_polar": true, "nearest_neighbours_Å": {"B–O": 1.37, "Y–O": 2.21, "Ca–O": 2.31}, "neighbours": {"Ca1": "6 O at 2.31 to 2.36 Å [CaO₆ octahedron, angles 80 to 102°]", "Ca2": "7 O at 2.33 to 2.81 Å [1 more O at 2.97 Å]", "Y": "6 O at 2.21 to 2.38 Å [YO₆ octahedron, angles 77 to 105°]", "B1 and B2": "3 O at 1.37 to 1.39 Å", "O1": "2 Y at 2.21 and 2.23 Å and 2 Ca at 2.34 Å", "O2": "1 B at 1.38 Å and 2 Y at 2.31 and 2.38 Å", "O3 and O4": "1 B at 1.37 to 1.38 Å and 3 Ca at 2.31 to 2.44 Å", "O5": "1 B at 1.37 Å and 4 Ca at 2.34 to 2.81 Å", "O6": "1 B at 1.39 Å, 2 Ca at 2.34 and 2.35 Å and 1 Y at 2.35 Å"}, "shortest_distances_of_other_pairs_Å": {"Ca–B": 2.75, "Ca–Ca": 3.52, "Y–Y": 3.52, "Ca–Y": 3.78}, "lowest_mixture_of_other_formulas": [{"formula": "Ca3(BO3)2", "space_group": "R-3c", "share_of_atoms": 0.611, "formation_energy_eV_per_atom": -3.146, "structure_is_from": "the Materials Project"}, {"formula": "CaYO(BO3)", "space_group": "Pnma", "share_of_atoms": 0.389, "formation_energy_eV_per_atom": -3.382, "structure_is_from": "the Materials Project"}], "energy_above_that_mixture_meV_per_atom": 2}, "measured": ["Measured: density 3.269 g/cm³.", "Measured: density 3.31 g/cm³ (single crystal)."], "structure": {"cell": {"a": 8.056, "b": 15.989, "c": 3.524, "beta": 101.22}, "sites": [["Ca", "4b", 0, 0.1121, 0], ["Ca", "4b", 0.1206, 0.317, 0.326], ["Y", "2a", 0.3615, 0, 0.6756], ["B", "2a", 0.7316, 0, 0.3722], ["B", "4b", 0.3081, 0.194, 0.7538], ["O", "2a", 0.1898, 0, 0.0958], ["O", "2a", 0.557, 0, 0.2762], ["O", "4b", 0.1494, 0.1729, 0.5569], ["O", "4b", 0.3179, 0.4254, 0.4201], ["O", "4b", 0.3297, 0.2684, 0.9514], ["O", "4b", 0.4442, 0.1411, 0.7492]], "relaxed_in": "r²SCAN", "before_relaxation": {"source": "a calculated one from the Materials Project", "space_group": "Cm", "cell": {"a": 8.139, "b": 16.115, "c": 3.565, "beta": 101.22}, "sites": [["Ca", "4b", 0, 0.1127, 0], ["Ca", "4b", 0.1218, 0.3181, 0.3286], ["Y", "2a", 0.3597, 0, 0.672], ["B", "2a", 0.7323, 0, 0.3728], ["B", "4b", 0.3083, 0.1942, 0.754], ["O", "2a", 0.1889, 0, 0.093], ["O", "2a", 0.5583, 0, 0.2779], ["O", "4b", 0.1506, 0.1718, 0.5567], ["O", "4b", 0.319, 0.4255, 0.4206], ["O", "4b", 0.3265, 0.269, 0.9485], ["O", "4b", 0.4449, 0.1421, 0.7514]]}}, "notes_on_the_results": {"notes": ["Through its 6 O, Ca1 shares edges with 5 Ca, and corners with 2 Ca (Ca–O–Ca 100 to 126°), 2 Y and 5 B. Through its 7 O, Ca2 shares edges with 5 Ca and 2 B, and corners with 5 Ca, 2 Y and 3 B. Through its 6 O, Y shares edges with 2 Y, and corners with 8 Ca and 4 B. Through its 3 O, B1 shares corners with 6 Ca and 2 Y. Through its 3 O, B2 shares edges with 2 Ca, and corners with 5 Ca and 1 Y.", "The formation energy is relative to fcc Ca, hcp Y (ferromagnetic in r²SCAN, unlike the real metal; the moments lower that metal by about 40 meV per Y atom), α-rhombohedral B and O₂ molecules.", "No moments survive from a start with parallel spins.", "The band gap is direct, at Γ."]}, "run_times": {"relaxation_and_ground_state": ["The learned potential PET-MAD, first guess at the structure, which DFT may not use (18 atoms): 16 s on 4 vCPUs (AMD EPYC).", "r²SCAN single point (18 atoms, 48 k-points, spin-polarised): 33 s on 4 vCPUs (AMD EPYC).", "r²SCAN single point (18 atoms, 192 k-points): 15 s on 16 vCPUs (AMD EPYC).", "r²SCAN relaxation (18 atoms, 48 k-points, 5 steps): 9 s on 16 vCPUs (AMD EPYC).", "r²SCAN single point with band energies (18 atoms, 48 k-points, bands at 94 k-points): 14 s on 16 vCPUs (AMD EPYC).", "r²SCAN single point with band energies (18 atoms, 48 k-points, bands at 5 k-points): 18 s on 4 vCPUs (AMD EPYC).", "Together these used 15 vCPU-minutes."]}}